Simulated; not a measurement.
{"material": "amorphous Al₀.₉Hf₀.₁O₁.₃₃N₀.₁₅ on GaN", "family": "amorphous insulators on GaN and silicon carbide", "design": {"channel": "GaN", "host": "Al", "guest": "Hf", "share": 0.1, "nitrogen": 0.1}, "what": "one cell of amorphous Al₀.₉Hf₀.₁O₁.₃₃N₀.₁₅", "formula": "Al45Hf5N7O67", "method": "Quenched from the melt with the learned potential PET-MAD, which also gave the vibrations, and relaxed with its cell in r²SCAN (our DFT code). The gap with vibrations is from one snapshot, so its difference from the gap at rest is noisy. A gap is at Γ. It passes over one filled level for every 20 anions, and up to as many empty ones that are spread over fewer than ten atoms. The optical permittivity is from r²SCAN in VASP.", "check_against_measurements": {"summary": "Barriers for holes were compared with 18 photoemission values from three groups, mostly of simple oxides on GaN. A change of insulator within one group's values was 0.63 eV off, against 1.03 eV for predicting no change, but among the metal oxides alone it was hardly better than predicting no change. Barriers for electrons failed the same check (1.6 eV off, no better than no change), and oxynitrides, the interface's own dipole and the other properties are unchecked.", "properties": {"barrier for holes": {"bar": "missed, with an error in a change of 0.63 eV, where 0.5 was allowed and predicting no change gives 1.03", "least_change_taken_as_resolved": "0.65 eV"}}, "failed": {"barrier for electrons": "an error in a change of 1.63 eV, against a bar of 0.50 and 1.60 for predicting no change"}}, "known_limit": "Against 12 measured cases on GaN and SiC, ten of this method's conduction edges were within about 0.8 eV, as often high as low. MgO's was about 3 eV too low, and that of an oxide of Al and Ti 1.5 eV too high. So a change in the barrier for electrons between insulators was no better than predicting none.", "caveats": ["By our own rule, a cell is partly crystallised if its cations' strongest Bragg peak is over half a perfect crystal's. Glassy ones have 0.15 to 0.4 of it, and some lie between.", "The hybrid's gaps of these glasses can miss those of real films by about 2 eV either way. Silica's is 9.9 eV against a measured 8.9 (Afanas'ev and Stesmans, 2000), and MgO's barriers on GaN are 2.3 eV for holes and 0.1 for electrons, against a measured 1.2 and 2.8 (Supardan and colleagues, 2019)."], "quench_ps": 13.8, "partly_crystallised": false, "gap_ev": {"r2scan": 4.267, "hse06": 5.222, "dielectric_dependent_pbe0": 6.845, "dielectric_dependent_pbe0_with_vibrations": 6.761}, "cations": {"Al": {"anions_around": 4.4, "median_bond_angstrom": 1.808}, "Hf": {"anions_around": 6.4, "median_bond_angstrom": 2.138}}, "largest_force_left_ev_angstrom": 0.04, "structure_from_learned_potential": {"lattice_angstrom": [[11.426, 0.0, 0.0], [0.0, 11.426, 0.0], [0.0, 0.0, 11.426]], "sites_fractional": [["O", 0.3058, 0.9923, 0.0919], ["Hf", 0.0578, 0.3308, 0.3312], ["N", 0.9084, 0.7346, 0.5512], ["Al", 0.5239, 0.3209, 0.8226], ["Al", 0.8734, 0.1178, 0.4225], ["Al", 0.5012, 0.5789, 0.3081], ["Al", 0.5337, 0.8443, 0.6249], ["O", 0.7222, 0.5873, 0.6844], ["O", 0.6621, 0.2658, 0.8791], ["O", 0.5057, 0.6966, 0.6811], ["Al", 0.7741, 0.5286, 0.2042], ["Al", 0.3389, 0.5941, 0.9279], ["Al", 0.0081, 0.9469, 0.0389], ["Al", 0.0288, 0.2345, 0.9459], ["O", 0.9159, 0.2187, 0.2979], ["O", 0.977, 0.1773, 0.5488], ["Al", 0.3076, 0.8834, 0.9662], ["O", 0.3972, 0.2796, 0.4838], ["Al", 0.9899, 0.6076, 0.2051], ["O", 0.9457, 0.7233, 0.8732], ["O", 0.0698, 0.473, 0.2134], ["Al", 0.1632, 0.4985, 0.7008], ["Al", 0.1053, 0.8013, 0.2193], ["Hf", 0.2376, 0.0243, 0.2585], ["Al", 0.995, 0.1186, 0.6869], ["Al", 0.3684, 0.3624, 0.0369], ["Al", 0.5964, 0.6227, 0.7858], ["Hf", 0.8029, 0.7307, 0.9732], ["O", 0.2946, 0.156, 0.7193], ["O", 0.575, 0.0916, 0.4669], ["O", 0.4835, 0.1146, 0.9257], ["O", 0.2923, 0.4999, 0.0386], ["Al", 0.6701, 0.4442, 0.6431], ["O", 0.0776, 0.7036, 0.1032], ["O", 0.1515, 0.5802, 0.5668], ["O", 0.0925, 0.1918, 0.7897], ["O", 0.2422, 0.8276, 0.2705], ["Al", 0.3583, 0.2639, 0.6286], ["O", 0.4433, 0.8034, 0.5072], ["N", 0.4426, 0.4274, 0.3101], ["N", 0.169, 0.1766, 0.3231], ["O", 0.2749, 0.7331, 0.9611], ["Al", 0.5901, 0.9137, 0.8652], ["Al", 0.4452, 0.6482, 0.5417], ["Al", 0.8741, 0.7103, 0.3961], ["Al", 0.3638, 0.7985, 0.366], ["O", 0.4859, 0.7284, 0.27], ["Al", 0.708, 0.943, 0.4198], ["O", 0.5811, 0.0773, 0.1171], ["O", 0.0237, 0.2842, 0.1007], ["O", 0.6246, 0.5202, 0.2184], ["O", 0.9752, 0.3955, 0.4647], ["O", 0.5132, 0.3323, 0.0772], ["O", 0.5785, 0.9332, 0.3123], ["O", 0.1635, 0.3173, 0.9419], ["Al", 0.8884, 0.3115, 0.5543], ["O", 0.6957, 0.0233, 0.9022], ["Al", 0.2519, 0.5323, 0.4641], ["Al", 0.6864, 0.1267, 0.2161], ["Al", 0.8014, 0.2737, 0.8075], ["O", 0.2364, 0.3634, 0.6835], ["O", 0.606, 0.3661, 0.526], ["O", 0.3457, 0.9594, 0.3896], ["O", 0.7678, 0.1743, 0.0913], ["O", 0.8485, 0.9799, 0.4992], ["O", 0.2284, 0.5646, 0.8225], ["Al", 0.4754, 0.0357, 0.3673], ["O", 0.8619, 0.9011, 0.7558], ["O", 0.8211, 0.4017, 0.1293], ["O", 0.9025, 0.3249, 0.9133], ["O", 0.6734, 0.8713, 0.5671], ["O", 0.3789, 0.3294, 0.8836], ["O", 0.5049, 0.9528, 0.7365], ["Al", 0.4744, 0.425, 0.4699], ["O", 0.0745, 0.9467, 0.1768], ["O", 0.3296, 0.6495, 0.4065], ["O", 0.5522, 0.5761, 0.4554], ["Al", 0.4141, 0.0797, 0.7858], ["Al", 0.8928, 0.4625, 0.9964], ["O", 0.6328, 0.2563, 0.2916], ["O", 0.6588, 0.7486, 0.1082], ["Al", 0.2327, 0.2752, 0.8125], ["O", 0.491, 0.225, 0.7067], ["O", 0.2855, 0.9969, 0.8602], ["N", 0.812, 0.375, 0.6833], ["O", 0.858, 0.1353, 0.7658], ["Hf", 0.1055, 0.6675, 0.9228], ["Al", 0.828, 0.8644, 0.6047], ["Al", 0.1431, 0.4088, 0.0762], ["O", 0.2099, 0.4071, 0.3919], ["Al", 0.8529, 0.5235, 0.7482], ["Al", 0.6241, 0.7985, 0.2508], ["Al", 0.6342, 0.2312, 0.4524], ["Al", 0.1326, 0.0331, 0.8481], ["O", 0.7795, 0.2253, 0.4868], ["N", 0.9978, 0.0754, 0.95], ["O", 0.8603, 0.5732, 0.319], ["Al", 0.6394, 0.149, 0.983], ["Al", 0.5495, 0.7414, 0.9963], ["O", 0.8649, 0.8942, 0.0062], ["O", 0.1008, 0.8773, 0.9255], ["Al", 0.4535, 0.0256, 0.0541], ["O", 0.7484, 0.7959, 0.347], ["N", 0.6574, 0.7608, 0.8694], ["O", 0.2661, 0.317, 0.1448], ["O", 0.4908, 0.6147, 0.9246], ["O", 0.7687, 0.0511, 0.3179], ["Al", 0.8497, 0.0134, 0.8746], ["Al", 0.0096, 0.8484, 0.7844], ["O", 0.5648, 0.4581, 0.7593], ["O", 0.8614, 0.612, 0.1025], ["O", 0.402, 0.1281, 0.265], ["Al", 0.0317, 0.6654, 0.6197], ["O", 0.0639, 0.9834, 0.7177], ["O", 0.8067, 0.5432, 0.8962], ["Al", 0.5599, 0.3736, 0.2146], ["Al", 0.8814, 0.2592, 0.1516], ["Hf", 0.317, 0.2807, 0.3125], ["O", 0.0058, 0.7294, 0.3088], ["N", 0.4741, 0.881, 0.9815], ["O", 0.3743, 0.5045, 0.5628], ["O", 0.0054, 0.5354, 0.719], ["O", 0.0434, 0.509, 0.9872], ["O", 0.105, 0.7448, 0.7298]]}, "structure_after_r2scan": {"lattice_angstrom": [[11.417, 0.268, -0.041], [0.268, 11.54, -0.398], [-0.041, -0.398, 11.239]], "sites_fractional": [["O", 0.2893, 0.993, 0.0899], ["Hf", 0.0585, 0.3286, 0.3159], ["N", 0.9096, 0.7408, 0.5608], ["Al", 0.5318, 0.3375, 0.8039], ["Al", 0.875, 0.1098, 0.4166], ["Al", 0.5033, 0.5765, 0.307], ["Al", 0.5339, 0.844, 0.6289], ["O", 0.7293, 0.5919, 0.6843], ["O", 0.6583, 0.2708, 0.874], ["O", 0.5059, 0.7026, 0.6831], ["Al", 0.7823, 0.5284, 0.2125], ["Al", 0.3402, 0.5934, 0.9287], ["Al", 0.9907, 0.9532, 0.0467], ["Al", 0.0339, 0.2313, 0.9469], ["O", 0.9185, 0.2086, 0.2912], ["O", 0.9825, 0.1655, 0.5432], ["Al", 0.3114, 0.88, 0.9709], ["O", 0.4084, 0.2777, 0.4686], ["Al", 0.9964, 0.6115, 0.2057], ["O", 0.9343, 0.7191, 0.8681], ["O", 0.0815, 0.4793, 0.2071], ["Al", 0.1675, 0.4889, 0.6921], ["Al", 0.0963, 0.8082, 0.223], ["Hf", 0.2302, 0.0215, 0.2589], ["Al", 0.9961, 0.1076, 0.6806], ["Al", 0.385, 0.3603, 0.0303], ["Al", 0.6001, 0.6312, 0.7859], ["Hf", 0.8021, 0.7311, 0.9865], ["O", 0.3258, 0.153, 0.7182], ["O", 0.5833, 0.0897, 0.4609], ["O", 0.4598, 0.1168, 0.9416], ["O", 0.3033, 0.4997, 0.0383], ["Al", 0.6773, 0.4515, 0.6379], ["O", 0.0749, 0.7056, 0.1032], ["O", 0.144, 0.5677, 0.5612], ["O", 0.1028, 0.169, 0.79], ["O", 0.2326, 0.8325, 0.2798], ["Al", 0.3729, 0.2586, 0.6185], ["O", 0.4322, 0.81, 0.5168], ["N", 0.4438, 0.4292, 0.303], ["N", 0.1766, 0.1848, 0.3168], ["O", 0.2702, 0.7348, 0.962], ["Al", 0.5936, 0.9183, 0.8819], ["Al", 0.4314, 0.6556, 0.5459], ["Al", 0.8765, 0.715, 0.4024], ["Al", 0.3561, 0.8032, 0.374], ["O", 0.4803, 0.7245, 0.2767], ["Al", 0.702, 0.9517, 0.4197], ["O", 0.5874, 0.0777, 0.1153], ["O", 0.0308, 0.2789, 0.1063], ["O", 0.6332, 0.5118, 0.2263], ["O", 0.9775, 0.3829, 0.4623], ["O", 0.5301, 0.3143, 0.0751], ["O", 0.5773, 0.9283, 0.3083], ["O", 0.1657, 0.3142, 0.9361], ["Al", 0.8938, 0.3045, 0.5509], ["O", 0.6879, 0.0373, 0.9032], ["Al", 0.2496, 0.5353, 0.4544], ["Al", 0.6967, 0.1229, 0.2114], ["Al", 0.7996, 0.2817, 0.8064], ["O", 0.237, 0.3478, 0.6749], ["O", 0.6159, 0.381, 0.5114], ["O", 0.3486, 0.9682, 0.3893], ["O", 0.7631, 0.1831, 0.0886], ["O", 0.8428, 0.9811, 0.5021], ["O", 0.231, 0.5578, 0.8198], ["Al", 0.4764, 0.0368, 0.3614], ["O", 0.848, 0.9066, 0.7627], ["O", 0.8338, 0.4016, 0.132], ["O", 0.9077, 0.3238, 0.9136], ["O", 0.667, 0.8793, 0.5678], ["O", 0.3914, 0.337, 0.8731], ["O", 0.5039, 0.9482, 0.7509], ["Al", 0.4759, 0.4308, 0.467], ["O", 0.066, 0.953, 0.185], ["O", 0.3147, 0.6605, 0.4169], ["O", 0.5424, 0.5817, 0.4582], ["Al", 0.3958, 0.053, 0.8084], ["Al", 0.8994, 0.4648, 0.0001], ["O", 0.6334, 0.2499, 0.2968], ["O", 0.6537, 0.7338, 0.1147], ["Al", 0.2375, 0.2656, 0.8046], ["O", 0.5153, 0.2607, 0.67], ["O", 0.2716, 0.979, 0.8568], ["N", 0.8169, 0.3766, 0.6836], ["O", 0.8574, 0.1412, 0.7567], ["Hf", 0.1008, 0.6676, 0.917], ["Al", 0.8201, 0.8726, 0.6061], ["Al", 0.1585, 0.4197, 0.0687], ["O", 0.2118, 0.4077, 0.3784], ["Al", 0.857, 0.5253, 0.7523], ["Al", 0.6199, 0.7881, 0.2595], ["Al", 0.632, 0.2321, 0.4603], ["Al", 0.1171, 0.0146, 0.8524], ["O", 0.7808, 0.2204, 0.4872], ["N", 0.9816, 0.0773, 0.9532], ["O", 0.8729, 0.5741, 0.3273], ["Al", 0.619, 0.1704, 0.9901], ["Al", 0.5473, 0.7462, 0.0006], ["O", 0.8575, 0.8851, 0.0392], ["O", 0.0798, 0.8763, 0.9264], ["Al", 0.4441, 0.0384, 0.0807], ["O", 0.7466, 0.7924, 0.3525], ["N", 0.6574, 0.7645, 0.8789], ["O", 0.2804, 0.3157, 0.1302], ["O", 0.4889, 0.6222, 0.9252], ["O", 0.7739, 0.04, 0.3102], ["Al", 0.8379, 0.035, 0.8644], ["Al", 0.9924, 0.8399, 0.783], ["O", 0.5738, 0.4733, 0.7575], ["O", 0.8645, 0.6089, 0.1103], ["O", 0.4039, 0.1124, 0.2428], ["Al", 0.028, 0.657, 0.622], ["O", 0.0499, 0.9677, 0.7148], ["O", 0.8078, 0.5409, 0.9016], ["Al", 0.5722, 0.3673, 0.2187], ["Al", 0.8843, 0.2543, 0.1454], ["Hf", 0.3233, 0.2812, 0.2996], ["O", 0.0031, 0.7377, 0.3127], ["N", 0.4732, 0.8889, 0.9946], ["O", 0.3683, 0.5092, 0.5606], ["O", 0.0089, 0.5317, 0.7196], ["O", 0.0481, 0.51, 0.9817], ["O", 0.1023, 0.7367, 0.736]]}, "run_times": ["r²SCAN and HSE06 on the channel's crystal in our DFT code (4 atoms): 11 s on 16 vCPUs (Intel Xeon).", "melt, quench and vibrations of the glass with PET-MAD, 6 runs (124 atoms): 1,663 to 3,257 s each on 4 vCPUs (AMD EPYC, Intel Xeon).", "r²SCAN relaxation of the glass in our DFT code, 6 runs (124 atoms): 115 to 425 s each on 16 vCPUs (AMD EPYC, Intel Xeon).", "levels of the glass in our DFT code, once with HSE06 and twice with dielectric-dependent PBE0, 6 runs (124 atoms): 215 to 1,347 s each on 16 vCPUs (AMD EPYC, Intel Xeon).", "melt and quench of the insulator on the channel with PET-MAD, 10 runs (303 atoms): 1,576 to 2,410 s each on 16 vCPUs (AMD EPYC).", "r²SCAN relaxation of the stack in our DFT code, 10 runs (393 atoms): 357 to 1,080 s each on 16 vCPUs (AMD EPYC, Intel Xeon)."]}